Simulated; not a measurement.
{"formula": "GaCr2O6", "space_group": "P4_2/mnm", "property": "magnetocrystalline anisotropy and orbital moments", "method": {"name": "r²SCAN with spin–orbit coupling, by second variation with a local stand-in for r²SCAN's exchange–correlation kernel in the spins' response", "program": "dft", "known_error": "On 20 ferromagnetic metals in our tests, given their measured structures and orders, it had the measured easy direction for 15 and the anisotropy constant within a factor of two for 10, but another order can reverse its sign."}, "notes": ["The finest k-mesh has 1,728 points, with 102 empty bands and a smearing of 0.1 eV.", "An element's sites are numbered as they come in the structure.", "The remaining notes are on the crystal's structure and ground state.", "r²SCAN+U can choose the wrong magnetic order, or give one to a crystal that really has none."], "caution": "The crystal's structure or ground state is in some doubt; see the notes after the results.", "structure": {"cell": {"a": 4.438, "c": 8.771}, "sites": [["Ga", "2a", 0, 0, 0], ["Cr", "4e", 0, 0, 0.3337], ["O", "4f", 0.3102, 0.3102, 0], ["O", "8j", 0.2985, 0.2985, 0.329]], "relaxed_in": "r²SCAN+U (U = 1 eV on Cr)", "starting_structure": "a calculated one from the Alexandria database"}, "values": {"anisotropy_constant_MJ_per_m3": null}, "ground_state": {"method": "r²SCAN+U", "program": "dft", "energy_above_hull_meV_per_atom": 89, "magnetic_order": "ferromagnetic"}, "notes_on_the_results": {"notes": ["None of the figures below is given as a value, since it is an oxide or a halide that comes out as a metal, which is often false and then spoils the anisotropy.", "Spin–orbit coupling is added to the collinear state by second variation. In r²SCAN the spin moments within atomic spheres are Cr 1.54, O1 −0.12, O2 −0.12 μB. This calculation leaves out the U, so its moments and gap differ from the ground state's. The net spin moment gives μ₀M = 0.40 T.", "The easy axis comes out as c. Spins at right angles to it, along a, cost 0.0143 meV per magnetic atom more, so K = 0.053 MJ/m³, to within about 0.009 from the k-points and their smearing.", "Orbital moments within atomic spheres, in second variation, with the spins along c and then along a, and positive where parallel to the atom's spin: Cr −0.026 and −0.025; O1 0.003 and 0.000 μB.", "The remaining notes are on the crystal's structure and ground state.", "The crystal comes out as a metal with its U, which suits insulators: a U favours moments, and an order of charges or orbitals that would open a gap can be missed."]}, "run_times": {"this_property": ["r²SCAN single point with force-theorem magnetic anisotropy, 2 runs (18 atoms, 216 k-points, spin-polarised): 45 s and 96 s (1,728-point k-mesh for the non-self-consistent bands) on 16 vCPUs (Intel Xeon).", "pymatgen, Ewald sums of magnetic dipoles: 1 s on 4 vCPUs (AMD EPYC).", "Together these used 38 vCPU-minutes."]}}